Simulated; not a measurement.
{"formula": "CdSe", "space_group": "F-43m", "property": "the elastic constants, and the bulk, shear and Young's moduli", "method": {"name": "small strains, starting from the crystal as relaxed in BEEF-vdW", "program": "VASP 6.6.1", "run_in": "BEEF-vdW", "as_run": ["VASP strained the relaxed crystal, in BEEF-vdW."], "in_general": "The cell is strained slightly along each independent direction, its atoms are relaxed, and the elastic constants are read from the stresses, in the ground state's own method and magnetic order. The moduli are Hill's means for a dense polycrystal at 0 K. They say how a perfect crystal gives at first, and nothing of when it yields or breaks. Our DFT code, VASP or ABINIT gives the forces and stresses, and our own scripts fit the constants to them. Outside our DFT code they also relax the atoms, and they correct VASP's stress for its cutoff."}, "notes": ["VASP strained the relaxed crystal, in BEEF-vdW."], "structure": {"cell": {"a": 6.248}, "sites": [["Cd", "4a", 0, 0, 0], ["Se", "4c", 0.25, 0.25, 0.25]], "relaxed_in": "BEEF-vdW", "starting_structure": "a calculated one from the Materials Project"}, "values": {"bulk_modulus_in_GPa": 41, "shear_modulus_in_GPa": 14, "Young's_modulus_in_GPa": 37}, "notes_on_the_results": {"notes": ["Elastic constants in GPa (atoms relaxed under strains of about 1%): C₁₁ = 52.0, C₁₂ = 35.9, C₄₄ = 19.8.", "A polycrystal, by Hill's mean: bulk modulus 41.3 GPa, shear modulus 13.8 GPa, Young's modulus 37.2 GPa, Poisson's ratio 0.35."]}, "run_times": {"this_calculation": ["The learned potential PET-OMat, finite-difference Hessian to precondition DFT's relaxation, 2 runs (2 atoms): 8 to 11 s each on 4 vCPUs (Intel Xeon).", "VASP, BEEF-vdW relaxation in a fixed cell for the elastic constants, 2 runs (2 atoms, 19×19×19 k-mesh, 2 steps): 3.3 to 4.0 min each on 16 vCPUs.", "Together these used 2.0 vCPU-hours."]}}